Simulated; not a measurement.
{"formula": "YScW2C3", "space_group": "Cm", "property": "relaxed structure and formation energy", "method": {"name": "r²SCAN", "program": "dft", "known_error": "On alloys and other crystals with few anions or none in our tests, it missed measured formation enthalpies by 0.05 eV per atom and volumes by 1.5% on average. Its competing phases and elements may have used any of our builds. Put on one zero, their energies agreed within 0.13 meV per atom in nine of ten, but about one magnetic run in fifty ended in another state."}, "notes": ["A learned potential took the relaxation's first steps, and DFT finished it. No distortion of lower symmetry was looked for, except any that an order of spins or orbitals brings, so the crystal may be unstable against one.", "The values with spin–orbit coupling rest on a further run, with no atom moved. All the others leave it out.", "The hull is built from a list of measured and predicted phases of these elements, in the same method. Most of those were relaxed by a learned potential and then loosely by DFT, which in a few left the potential's cell as it was.", "In our tests the cohesive energies of 22 transition metals missed by 0.4 eV per atom on average, and a compound carries its elements' errors in proportion.", "The states at the Fermi level are averaged over about 0.1 eV.", "A label such as W1 counts that element's sites, in the structure's order.", "Our list of phases has no other structure of this formula, so none was compared."], "structure": {"cell": {"a": 11.491, "b": 3.259, "c": 5.593, "beta": 111.18}, "sites": [["Y", "2a", 0, 0, 0], ["Sc", "2a", 0.2239, 0, 0.6554], ["W", "2a", 0.4524, 0, 0.4902], ["W", "2a", 0.7613, 0, 0.1447], ["C", "2a", 0.357, 0, 0.0789], ["C", "2a", 0.6106, 0, 0.8065], ["C", "2a", 0.8522, 0, 0.5559]], "relaxed_in": "r²SCAN", "before_relaxation": {"source": "a calculated one from the Open Quantum Materials Database", "space_group": "Cm", "cell": {"a": 11.516, "b": 3.265, "c": 5.598, "beta": 110.94}, "sites": [["Y", "2a", 0, 0, 0], ["Sc", "2a", 0.224, 0, 0.656], ["W", "2a", 0.4524, 0, 0.4903], ["W", "2a", 0.7607, 0, 0.1452], ["C", "2a", 0.357, 0, 0.0781], ["C", "2a", 0.6105, 0, 0.8065], ["C", "2a", 0.8516, 0, 0.5575]]}}, "values": {"formation_energy_eV_per_atom": -0.441, "energy_above_hull_meV_per_atom": 25, "cohesive_energy_eV_per_atom": 7.15, "band_gap_eV": 0.0, "states_at_fermi_level_per_eV_per_atom": 0.24, "unenhanced_sommerfeld_coefficient_mJ_per_K2_per_mol_of_atoms": 0.56, "density_g_per_cm3": 9.14, "volume_Å3_per_atom": 13.95, "magnetic_order": "none", "formation_energy_with_spin_orbit_eV_per_atom": -0.432, "band_gap_with_spin_orbit_eV": 0.0, "states_at_fermi_level_with_spin_orbit_per_eV_per_atom": 0.22, "dimensions_of_bonding": 3, "is_polar": true, "nearest_neighbours_Å": {"W–C": 2.03, "Sc–C": 2.31, "Y–C": 2.45}, "neighbours": {"Y": "5 C (1 at 2.45, 2 at 2.46 and 2 at 2.54 Å), 7 W at 3.13 to 3.40 Å, 2 Y at 3.26 Å and 4 Sc (2 at 3.47, 1 at 3.64 and 1 at 3.73 Å)", "Sc": "5 C (1 at 2.31, 2 at 2.39 and 2 at 2.42 Å), 7 W (3 at 3.08, 2 at 3.34 and 2 at 3.45 Å), 2 Sc at 3.26 Å and 4 Y (2 at 3.47, 1 at 3.64 and 1 at 3.73 Å)", "W1": "4 C (1 at 2.03, 2 at 2.10 and 1 at 2.16 Å), 4 W (2 at 2.85 and 2 at 3.26 Å), 3 Sc (1 at 3.08 and 2 at 3.34 Å) and 4 Y (2 at 3.16 and 2 at 3.40 Å)", "W2": "4 C (1 at 2.05, 2 at 2.07 and 1 at 2.16 Å), 4 W (2 at 2.85 and 2 at 3.26 Å), 4 Sc (2 at 3.08 and 2 at 3.45 Å) and 3 Y (1 at 3.13 and 2 at 3.25 Å)", "C1": "3 W (2 at 2.07 and 1 at 2.16 Å), 1 Sc at 2.31 Å and 2 Y at 2.46 Å", "C2": "2 W at 2.03 and 2.05 Å (175° apart), 2 Sc at 2.42 Å and 2 Y at 2.54 Å", "C3": "3 W (2 at 2.10 and 1 at 2.16 Å), 2 Sc at 2.39 Å and 1 Y at 2.45 Å"}, "lowest_mixture_of_other_formulas": [{"formula": "Sc2W2C3", "space_group": "C2/m", "share_of_atoms": 0.5, "formation_energy_eV_per_atom": -0.507, "structure_is_from": "OQMD"}, {"formula": "Y2W2C3", "space_group": "C2/m", "share_of_atoms": 0.5, "formation_energy_eV_per_atom": -0.426, "structure_is_from": "OQMD"}], "energy_above_that_mixture_meV_per_atom": 25}, "notes_on_the_results": {"notes": ["Through its 5 C, Y shares edges with 2 Y, 3 Sc and 3 W, and corners with 2 Sc and 7 W. Through its 5 C, Sc shares edges with 3 Y, 2 Sc and 3 W, and corners with 2 Y and 7 W. Through its 4 C, W1 shares edges with 2 Y, 1 Sc and 2 W, and corners with 2 Y, 5 Sc and 3 W (W–C–W 102 to 175°). Through its 4 C, W2 shares edges with 1 Y, 2 Sc and 2 W, and corners with 5 Y, 2 Sc and 3 W (W–C–W 104 to 175°).", "The formation energy is relative to hcp Y (ferromagnetic in r²SCAN, unlike the real metal; the moments lower that metal by about 40 meV per Y atom), hcp Sc (ferromagnetic in r²SCAN, unlike the real metal; the moments lower that metal by about 40 meV per Sc atom), bcc W and graphite.", "No lower state came from starting with parallel spins.", "Its electrons could fill whole bands, but these overlap the next by at least 0.92 eV."]}, "run_times": {"relaxation_and_ground_state": ["The learned potential PET-MAD, first guess at the structure, which DFT may not use (7 atoms): 11 s on 4 vCPUs (AMD EPYC).", "r²SCAN single point, 4 runs (7 atoms): from 11 s (96 k-points, spin-polarised) to 21 s (384 k-points, spin-polarised, light settings) on 4 vCPUs (AMD EPYC), summing to 60 s.", "r²SCAN single point (7 atoms, 972 k-points): 12 s on 16 vCPUs (AMD EPYC).", "r²SCAN relaxation (7 atoms, 432 k-points, 6 steps): 12 s on 16 vCPUs (AMD EPYC).", "r²SCAN single point with band energies (7 atoms, 480 k-points, bands at 594 k-points): 12 s on 16 vCPUs (AMD EPYC).", "r²SCAN single point with density of states (7 atoms, 225 k-points, 1,800-point k-mesh for the density of states): 11 s on 16 vCPUs (AMD EPYC).", "r²SCAN+SOC single point with density of states (7 atoms, 225 k-points, 1,800-point k-mesh for the density of states): 29 s on 16 vCPUs (AMD EPYC).", "Together these used 25 vCPU-minutes."]}}